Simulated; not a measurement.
{"formula": "NaBa3MoO6", "space_group": "C2/c", "property": "a calculation that gave no result", "of": {"calculation": "magnetocrystalline anisotropy", "settings": {"functional": "r2SCAN", "self-consistent": false}}, "method": {"name": "magnetocrystalline anisotropy, for the crystal as relaxed in r²SCAN+U (U = 2.7 eV on Mo)", "program": "dft"}, "notes": ["The remaining notes are on the crystal's structure and ground state.", "The gap in r²SCAN+U may be too narrow, but a U on Mo or W can also open a gap in a crystal that is really a metal.", "r²SCAN+U can choose the wrong magnetic order, or give one to a crystal that really has none.", "A U can give moments to a compound with one d electron that really has none, as it does the metal SrVO₃, and VO₂, whose ions really pair.", "With a U, an order of the d orbitals can distort a crystal far more than it really does."], "caution": "The crystal's structure or ground state is in some doubt; see the notes after the results.", "structure": {"cell": {"a": 9.981, "b": 10.26, "c": 7.039, "beta": 93.04}, "sites": [["Na", "4e", 0, 0.7436, 0.25], ["Ba", "4e", 0, 0.3966, 0.25], ["Ba", "8f", 0.1742, 0.0708, 0.3948], ["Mo", "4c", 0.25, 0.25, 0], ["O", "8f", 0.0743, 0.1568, 0.0477], ["O", "8f", 0.1437, 0.4122, 0.9192], ["O", "8f", 0.2373, 0.189, 0.7406]], "relaxed_in": "r²SCAN+U (U = 2.7 eV on Mo)", "starting_structure": "a guess, made by putting other elements into another crystal's structure, and relaxing or resizing it with learned potentials"}, "ground_state": {"method": "r²SCAN+U", "program": "dft", "energy_above_hull_meV_per_atom": 0, "magnetic_order": "ferromagnetic", "kind_of_order_is_decided_in_this_method": false}, "notes_on_the_results": {"notes": ["The anisotropy is not settled, since second variation couldn't be solved, and self-consistent runs alone aren't made for an order of so low a symmetry. The finest k-mesh has 54 points, with a smearing of 0.05 eV.", "The remaining notes are on the crystal's structure and ground state.", "The crystal's relaxation began in space group R-3c with 22 atoms in the primitive cell, and didn't keep that symmetry.", "The magnetic order is undecided, since the lowest states are too close to rank with confidence.", "The gap depends on the order: in r²SCAN+U and on the same k-points, another state, with opposed spins and no net moment, has a gap that is 0.16 eV wider."]}, "run_times": {"this_calculation": ["r²SCAN single point with force-theorem magnetic anisotropy, stopped by an error (22 atoms, 32 k-points, spin-polarised): 57 s on 16 vCPUs (Intel Xeon).", "r²SCAN single point (22 atoms, 32 k-points, spin-polarised): 53 s on 4 vCPUs (Intel Xeon).", "r²SCAN single point (22 atoms, 54 k-points, spin-polarised): 23 s on 16 vCPUs (Intel Xeon).", "pymatgen, Ewald sums of magnetic dipoles: 1 s on 4 vCPUs (Intel Xeon).", "Together these used 25 vCPU-minutes."]}}